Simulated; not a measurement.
{"formula": "SrIrO4", "space_group": "C2/c", "property": "vacancy", "of": {"defect": "Ir vacancy", "charge": 0}, "method": {"name": "r²SCAN supercell, relaxed in a fixed cell", "program": "dft", "known_error": "In 25 pure metals the vacancy's energy was 0.3 eV from the measured one on average and up to 1.1 eV off, and five vacancies other than O's in compounds with a gap were 0.2 to 1.1 eV too low; no alloy or metallic compound was checked, and of magnetic compounds only two oxides, whose O vacancies were 0.3 and 0.9 eV too high."}, "notes": ["It is in an antiferromagnetic supercell of 72 atoms that repeats every 10.5 Å.", "In the compound the chemical potential of Ir is at most its element's, and wherever it is lower, the vacancy costs less by as much.", "Only the neutral defect was calculated, though in a crystal with a gap a charged one may cost less.", "The values leave out spin–orbit coupling.", "The remaining notes are on the crystal's structure and ground state.", "The magnetic orders were compared without spin–orbit coupling, which is strong on Ir, and can change which is lowest.", "r²SCAN can choose the wrong magnetic order, or give one to a crystal that really has none."], "caution": "The crystal's structure or ground state is in some doubt; see the notes after the results.", "structure": {"cell": {"a": 5.438, "b": 13.1, "c": 5.071, "beta": 91.57}, "sites": [["Sr", "4e", 0, 0.1659, 0.25], ["Ir", "4e", 0, 0.4326, 0.25], ["O", "8f", 0.1864, 0.4551, 0.5762], ["O", "8f", 0.2239, 0.3346, 0.1533]], "relaxed_in": "r²SCAN", "starting_structure": "a calculated one from the Alexandria database"}, "values": {"formation_energy_with_its_atom_put_in_its_element_eV": 5.03, "the_same_with_no_atom_moved_eV": 10.92, "element_as": "fcc Ir (space group Fm-3m)", "change_of_net_moment_muB": 1.0}, "ground_state": {"method": "r²SCAN", "program": "dft", "energy_above_hull_meV_per_atom": 22, "magnetic_order": "antiferromagnetic"}, "notes_on_the_results": {"notes": ["Relaxing moves the nearest atoms: 6 O by between 0.44 Å inwards and 0.48 Å outwards. The distances that shorten by 0.4 Å or more, to under 3.6 Å, are 1 O–O from 2.65 to 1.22 Å, 2 O–Sr from 3.34 to 2.57 Å, 2 O–Sr from 3.34 to 2.81 Å, 2 O–Sr from 3.66 to 2.97 Å, 2 O–Sr from 3.66 to 3.07 Å, 2 O–Sr from 3.66 to 3.18 Å and 11 more, which may include new bonds. Further out, 1 Sr and 2 O move by 0.7 Å.", "The crystal's gap in r²SCAN is 0.75 eV, and the vacancy leaves 2.0 empty states in it, about 0.5 eV above the valence band.", "A learned potential (PET-OMat) gave DFT its first guess. It also pushed the atoms around this vacancy to look for other minima, and the lowest that it reached in that way led DFT to a higher form. Six further starting structures for DFT had a new bond or two between the vacancy's anions. Those gave no clearly lower form. Also relaxed: the same site from a starting structure with bonded anions, 0.04 eV higher (its largest move is O's 0.81 Å and its shortest new contact is O–O at 1.22 Å); the same site from a pushed guess, 0.10 eV higher (its largest move is O's 1.30 Å, its shortest new contact is O–O at 1.25 Å and its highest filled level lies about 0.4 eV above the valence band); the same site from a starting structure with bonded anions, 1.15 eV higher (its largest move is O's 2.10 Å and its shortest new contact is O–O at 1.32 Å); the same site from a starting structure with bonded anions, 1.21 eV higher; the same site from a starting structure with bonded anions, 2.25 eV higher; the same site from the undistorted crystal, 2.79 eV higher; the same site from a starting structure with bonded anions, 3.69 eV higher; the same site from a starting structure with bonded anions, 4.75 eV higher.", "The remaining notes are on the crystal's structure and ground state.", "Another structure of this formula, one built by analogy with a form of SrUO₄, in space group Pbcm, lies 9 meV per atom below the crystal.", "Without a U, the gap in r²SCAN of a compound with moments on an open d shell can be several times too narrow."]}, "run_times": {"this_property": ["The learned potential PET-OMat, relaxations of a supercell with a vacancy (71 atoms, 1 defect position): 1.7 min on 16 vCPUs (Intel Xeon).", "r²SCAN relaxation in a fixed cell, 11 runs (12 k-points, spin-polarised): from 96 s (72 atoms, 7 steps) to 11 min (71 atoms, 16 steps) on 16 vCPUs (AMD EPYC), summing to 46 min.", "r²SCAN single point, 7 runs (spin-polarised): from 25 s (12 atoms, 216 k-points) to 3.6 min (71 atoms, 36 k-points) on 16 vCPUs (AMD EPYC), summing to 13 min.", "r²SCAN single point (12 atoms, 72 k-points, spin-polarised): 34 s on 4 vCPUs (AMD EPYC).", "Together these used 16 vCPU-hours.", "Its runs, timed or not, include those on the perfect crystal, but not any shared ones behind its element's energy."]}}